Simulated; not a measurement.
{"material": "amorphous SiO₂/largely crystalline HfO₂ with an oxide layer of C", "family": "dipole layers between amorphous silica and largely crystalline hafnia", "design": {"dopant": "C", "codopant": null, "share": 50}, "added_cations_1e14_per_cm2": {"C": 7.26}, "method": "Learned potentials made this structure. NEP89 quenched the two films, and PET-MAD relaxed them, and then, with every mass set to 25 u, melted the middle of the stack at 5000 K, held it at 3200 K for 4.5 ps, cooled it to 1400 K in 9 ps and then to 100 K, and relaxed it. r²SCAN at 500 eV (PAW, Γ point, dipole correction) then relaxed it for up to 12 steps, towards 0.12 eV/Å. Atoms tagged 0 stayed where the potentials put them, and those tagged 2 moved as one body. The undoped stacks' and crystalline oxides' values were calculated beforehand in the DFT code, with the same PAW files. A threshold shift is the vacuum step of a blank, which is the same stack with a layer of HfO₂, less this stack's. In trials with C alone, no chain of bonds joined the silica to the hafnia in 12 of 16 cells. The shift of such a cell is that of two separate faces with the oxide between them, and not of a bonded gate stack. About half of the carbon was free CO₂.", "check_against_measurements": "This method missed its check: for six elements, differences between mean shifts were 0.32 V off, where 0.25 was allowed and predicting no change gives 0.44. That supports a large change's direction, and not its size. The other quantities are unchecked. No measured shift was compared for C.", "limits": "There is no silicon channel, gate metal or fixed charge, and the layer was put at the interface by hand. The potentials have no explicit long-range electrostatics. PET-MAD's energies favour large dipoles more than r²SCAN's do, so it probably exaggerates differences between layers. The slab's free faces can set its gap. The melt's height is fixed by an assumed volume for each oxide, which the added thickness mostly repeats.", "note": "This is one small glass. Its step scatters from glass to glass by 0.6 to 1.2 V, depending on the layer, so only the mean of many is a prediction. A state's shares are as the DFT code divides it among the atoms, and another division would give other shares.", "zero_of_the_shifts": "The blank only adds HfO₂ to HfO₂, which should shift nothing, yet its vacuum step lies 0.26 ± 0.05 V from that of the stack with no layer, for an unknown cause. So the zero of these shifts is unsure by about that much, and those from the blank were mostly more negative than the measured ones.", "r2SCAN": {"vacuum_step_hafnia_less_silica_eV": 1.734, "slab_gap_eV": 2.303, "highest_filled_state_shares": {"O": 0.96, "Si": 0.0, "Hf": 0.04, "C": 0.0}, "lowest_empty_state_shares": {"O": 0.66, "Si": 0.31, "Hf": 0.0, "C": 0.03}, "threshold_shift_V": -3.152, "largest_force_left_eV_per_angstrom": 0.853, "dopants": {"C": {"effective_coordination_number": 2.44, "oxygen_bond_angstrom": 1.22, "share_of_its_oxygens_on_Si": 0.1, "share_of_its_oxygens_on_Hf": 0.55}}, "Si_O_Si_bridges": 46, "oxygens_on_one_Si": 4, "O_O_bonds": 0}, "structure_from_the_learned_potentials": {"cell_angstrom": [10.5, 10.5, 30.0], "elements": "O O O O O O Si O O O O O Si Si O O Si O O Si O O Si Si O O O Si O Si Si O O O O O Si O O O Si O O Si Si Si O Si Si Si Si Si O O Si Si O O O O O Si O O Si O O O O O O O Hf O Hf Hf O Hf Hf Hf O Hf O O O O O O O Hf Hf O Hf Hf O O O O Hf O O O Hf O O O O Hf O O O O O Hf O O O Hf Hf Hf O Hf O O O Hf Hf O O O O O O O O O O Hf Hf O O O Hf O O O O C C C C O O O O C O O O O C O C O O O O C", "tags": "110111010000111101000011111101010110011010100010111110011111100110000001211121212222122121212111212211212112111221112111122221221122122221211122111111111111111111111111", "positions_angstrom": [[7.778, 2.596, 13.834], [4.438, 1.406, 15.861], [5.738, 10.232, 6.114], [5.793, 7.451, 13.43], [1.552, 4.456, 11.765], [4.69, 1.262, 10.356], [6.43, 6.566, 7.343], [9.543, 4.498, 13.165], [1.25, 0.537, 7.228], [0.655, 1.933, 5.107], [3.642, 8.702, 6.553], [6.142, 5.999, 8.864], [5.46, 5.824, 13.613], [4.812, 6.329, 9.746], [10.071, 1.295, 8.903], [4.098, 9.025, 12.16], [0.728, 7.141, 7.744], [2.25, 1.858, 9.296], [9.621, 7.134, 5.197], [8.644, 1.46, 8.082], [10.139, 5.967, 7.501], [3.02, 0.403, 5.435], [3.245, 4.589, 11.732], [7.003, 1.179, 13.8], [6.769, 9.236, 11.544], [5.69, 1.288, 12.827], [9.421, 8.903, 11.278], [10.354, 4.673, 11.775], [0.461, 9.756, 5.002], [5.573, 8.267, 12.057], [0.999, 1.764, 8.264], [3.782, 5.17, 10.273], [2.16, 6.698, 7.091], [0.67, 7.543, 9.36], [6.664, 2.966, 11.147], [4.944, 6.432, 6.628], [1.363, 0.512, 5.611], [7.853, 2.531, 8.985], [8.066, 0.003, 13.315], [7.773, 0.113, 7.856], [3.479, 0.78, 9.41], [8.379, 9.39, 5.685], [6.767, 4.963, 13.063], [7.14, 9.61, 6.742], [4.124, 10.233, 6.492], [3.674, 7.267, 7.264], [3.955, 3.117, 11.908], [10.28, 2.947, 6.092], [0.094, 7.754, 10.874], [8.217, 9.984, 11.75], [2.689, 9.293, 11.484], [8.151, 2.534, 10.579], [9.448, 3.547, 10.88], [0.056, 8.493, 7.148], [9.87, 8.713, 5.696], [5.27, 2.215, 11.551], [8.376, 0.934, 10.993], [1.451, 8.316, 11.7], [4.025, 5.497, 12.844], [10.074, 0.77, 15.512], [8.146, 4.82, 15.289], [9.252, 5.818, 6.145], [8.962, 2.128, 6.63], [5.417, 7.111, 10.981], [8.06, 4.234, 13.817], [9.746, 4.379, 5.501], [3.961, 7.389, 8.859], [6.796, 8.162, 7.406], [7.65, 5.815, 6.55], [4.055, 0.388, 7.986], [0.745, 3.134, 7.408], [2.795, 9.924, 10.033], [5.21, 6.69, 23.468], [7.049, 9.608, 19.3], [7.078, 8.218, 20.895], [7.006, 2.914, 20.885], [5.209, 2.806, 24.941], [10.397, 8.329, 20.869], [3.46, 4.102, 24.571], [3.403, 8.408, 20.879], [1.71, 2.807, 24.944], [6.961, 9.353, 24.569], [10.46, 0.323, 23.183], [6.96, 2.852, 22.987], [8.693, 9.513, 21.121], [5.212, 8.058, 24.939], [5.21, 10.498, 24.993], [7.919, 4.611, 20.146], [3.458, 2.851, 22.986], [1.743, 0.448, 19.69], [3.46, 9.353, 24.569], [8.058, 5.388, 18.08], [6.958, 4.102, 24.571], [4.338, 3.059, 17.266], [4.036, 2.052, 18.999], [8.715, 7.049, 21.379], [3.46, 0.324, 23.179], [0.055, 7.264, 19.228], [8.708, 6.688, 23.469], [10.463, 8.103, 22.982], [1.779, 5.438, 15.156], [1.653, 6.884, 21.299], [10.46, 9.35, 24.57], [2.019, 1.666, 21.23], [3.461, 5.575, 23.182], [8.645, 0.191, 17.236], [5.228, 9.395, 20.984], [1.709, 6.688, 23.467], [5.648, 0.164, 17.252], [8.529, 1.642, 21.336], [5.325, 4.118, 20.931], [8.71, 8.057, 24.94], [8.709, 10.499, 24.998], [3.61, 2.897, 20.887], [2.966, 4.588, 20.075], [6.192, 3.156, 16.569], [10.461, 2.85, 22.989], [8.613, 0.467, 19.68], [1.454, 5.92, 19.317], [5.352, 0.287, 19.494], [0.301, 4.16, 19.247], [5.211, 1.439, 23.468], [3.461, 8.102, 22.984], [1.71, 5.248, 24.994], [5.209, 5.248, 24.996], [6.662, 5.013, 16.564], [1.71, 1.438, 23.471], [8.711, 2.808, 24.944], [4.156, 8.314, 16.112], [5.244, 1.58, 21.284], [8.706, 5.248, 24.997], [6.958, 5.574, 23.181], [5.053, 4.877, 18.009], [6.963, 8.103, 22.983], [1.709, 8.057, 24.938], [6.962, 0.326, 23.181], [1.711, 10.498, 24.996], [4.696, 5.689, 19.817], [10.459, 4.102, 24.573], [5.114, 6.955, 21.353], [10.454, 10.142, 19.37], [6.893, 1.709, 19.301], [8.712, 1.44, 23.472], [10.458, 5.575, 23.183], [2.148, 0.38, 12.268], [9.545, 2.351, 18.949], [6.825, 6.472, 19.56], [5.479, 0.735, 16.154], [0.179, 2.921, 18.954], [1.525, 9.062, 15.402], [9.368, 0.488, 16.378], [2.793, 3.87, 16.393], [1.552, 1.984, 13.828], [10.16, 6.259, 11.353], [3.324, 7.101, 19.315], [2.12, 5.041, 16.242], [5.32, 5.57, 15.175], [3.429, 9.95, 19.276], [6.467, 0.591, 15.25], [1.679, 9.464, 21.119], [7.648, 5.481, 19.268], [6.146, 7.472, 16.943], [1.859, 1.163, 13.105], [0.886, 8.586, 16.235], [2.146, 9.575, 14.559], [1.907, 5.656, 17.38], [1.233, 2.215, 18.64], [5.146, 7.895, 16.513]]}, "structure_after_r2SCAN": {"cell_angstrom": [10.5, 10.5, 30.0], "elements": "O O O O O O Si O O O O O Si Si O O Si O O Si O O Si Si O O O Si O Si Si O O O O O Si O O O Si O O Si Si Si O Si Si Si Si Si O O Si Si O O O O O Si O O Si O O O O O O O Hf O Hf Hf O Hf Hf Hf O Hf O O O O O O O Hf Hf O Hf Hf O O O O Hf O O O Hf O O O O Hf O O O O O Hf O O O Hf Hf Hf O Hf O O O Hf Hf O O O O O O O O O O Hf Hf O O O Hf O O O O C C C C O O O O C O O O O C O C O O O O C", "tags": "110111010000111101000011111101010110011010100010111110011111100110000001211121212222122121212111212211212112111221112111122221221122122221211122111111111111111111111111", "positions_angstrom": [[7.901, 2.614, 13.874], [4.681, 1.327, 16.179], [5.738, 10.232, 6.114], [6.001, 7.48, 13.399], [1.692, 4.483, 11.872], [4.784, 1.398, 10.317], [6.43, 6.566, 7.343], [9.662, 4.492, 13.192], [1.25, 0.537, 7.228], [0.655, 1.933, 5.107], [3.642, 8.702, 6.553], [6.142, 5.999, 8.864], [5.642, 5.886, 13.724], [4.849, 6.382, 9.785], [10.081, 1.272, 8.881], [4.262, 9.075, 12.218], [0.728, 7.141, 7.744], [2.284, 1.898, 9.249], [9.621, 7.134, 5.197], [8.644, 1.46, 8.082], [10.139, 5.967, 7.501], [3.02, 0.403, 5.435], [3.386, 4.635, 11.865], [7.133, 1.194, 13.869], [6.927, 9.282, 11.546], [5.833, 1.296, 12.84], [9.58, 8.932, 11.318], [10.49, 4.678, 11.829], [0.461, 9.756, 5.002], [5.734, 8.316, 12.069], [0.999, 1.764, 8.264], [3.868, 5.236, 10.389], [2.16, 6.698, 7.091], [0.696, 7.544, 9.343], [6.799, 3.003, 11.184], [4.944, 6.432, 6.628], [1.363, 0.512, 5.611], [7.92, 2.546, 9.015], [8.216, 0.046, 13.336], [7.773, 0.113, 7.856], [3.544, 0.859, 9.436], [8.379, 9.39, 5.685], [6.906, 4.978, 13.153], [7.14, 9.61, 6.742], [4.124, 10.233, 6.492], [3.674, 7.267, 7.264], [4.105, 3.161, 11.983], [10.28, 2.947, 6.092], [0.219, 7.757, 10.898], [8.371, 10.022, 11.791], [2.829, 9.298, 11.584], [8.277, 2.558, 10.612], [9.59, 3.559, 10.888], [0.056, 8.493, 7.148], [9.87, 8.713, 5.696], [5.404, 2.255, 11.589], [8.514, 0.959, 11.001], [1.629, 8.26, 11.635], [4.202, 5.535, 12.952], [10.558, 0.629, 15.629], [8.346, 4.844, 15.361], [9.252, 5.818, 6.145], [8.962, 2.128, 6.63], [5.513, 7.234, 10.93], [8.196, 4.245, 13.911], [9.746, 4.379, 5.501], [3.961, 7.389, 8.859], [6.796, 8.162, 7.406], [7.65, 5.815, 6.55], [4.055, 0.388, 7.986], [0.745, 3.134, 7.408], [2.872, 10.082, 10.203], [5.791, 6.749, 23.685], [7.614, 9.666, 19.512], [7.662, 8.264, 21.112], [7.583, 2.974, 21.105], [5.79, 2.865, 25.158], [10.971, 8.389, 21.089], [4.041, 4.161, 24.788], [3.984, 8.47, 21.105], [2.291, 2.865, 25.161], [7.542, 9.412, 24.786], [11.041, 0.382, 23.4], [7.541, 2.911, 23.204], [9.267, 9.573, 21.327], [5.794, 8.117, 25.156], [5.791, 10.557, 25.21], [8.483, 4.628, 20.228], [4.039, 2.91, 23.204], [2.334, 0.49, 19.897], [4.041, 9.411, 24.786], [8.363, 5.327, 18.127], [7.539, 4.161, 24.788], [4.614, 3.092, 17.496], [4.568, 2.08, 19.243], [9.284, 7.102, 21.57], [4.041, 0.383, 23.397], [0.631, 7.324, 19.437], [9.289, 6.747, 23.686], [11.044, 8.162, 23.2], [2.147, 5.611, 15.356], [2.225, 6.933, 21.492], [11.041, 9.409, 24.787], [2.586, 1.727, 21.419], [4.042, 5.634, 23.399], [9.118, 0.23, 17.404], [5.805, 9.469, 21.227], [2.291, 6.747, 23.684], [6.164, 0.231, 17.427], [9.121, 1.72, 21.526], [5.9, 4.178, 21.122], [9.292, 8.116, 25.157], [9.291, 10.558, 25.215], [4.178, 2.955, 21.131], [3.517, 4.642, 20.308], [6.326, 3.237, 16.494], [11.042, 2.909, 23.206], [9.198, 0.53, 19.894], [2.033, 5.995, 19.537], [5.927, 0.347, 19.744], [0.923, 4.213, 19.22], [5.792, 1.498, 23.686], [4.042, 8.16, 23.202], [2.291, 5.307, 25.212], [5.791, 5.307, 25.213], [6.881, 5.063, 16.689], [2.291, 1.497, 23.688], [9.292, 2.866, 25.161], [4.372, 8.536, 16.323], [5.833, 1.653, 21.498], [9.287, 5.307, 25.214], [7.54, 5.633, 23.399], [5.461, 4.842, 18.214], [7.545, 8.162, 23.201], [2.291, 8.116, 25.155], [7.544, 0.385, 23.398], [2.292, 10.556, 25.214], [5.256, 5.74, 20.04], [11.04, 4.161, 24.79], [5.689, 7.015, 21.548], [11.036, 10.198, 19.566], [7.469, 1.775, 19.505], [9.293, 1.498, 23.689], [11.039, 5.633, 23.4], [2.213, 0.14, 12.668], [10.179, 2.371, 19.08], [7.362, 6.499, 19.711], [5.78, 0.73, 16.363], [0.805, 2.952, 19.022], [1.225, 8.216, 15.403], [9.849, 0.434, 16.526], [3.169, 4.013, 16.536], [2.382, 1.566, 14.492], [10.302, 6.258, 11.376], [3.891, 7.155, 19.529], [2.571, 5.221, 16.433], [5.58, 5.777, 15.302], [4.017, 9.98, 19.49], [6.625, 0.571, 15.292], [2.261, 9.523, 21.33], [8.121, 5.474, 19.364], [6.22, 7.513, 17.29], [2.323, 0.832, 13.624], [0.487, 7.964, 16.248], [1.929, 8.564, 14.538], [2.525, 5.89, 17.546], [1.873, 2.237, 18.746], [5.278, 8.014, 16.808]]}, "run_times": ["melt and quench of 2 cells with the learned potential PET-MAD, 64 runs (168 atoms): 2,936 to 5,599 s each on 4 vCPUs (AMD EPYC).", "r²SCAN relaxation, 125 runs (168 atoms): 223 to 1,000 s each on 16 vCPUs (AMD EPYC, Intel Xeon).", "HSE06 single point, 3 runs (168 atoms): 396 to 629 s each on 16 vCPUs (AMD EPYC).", "r²SCAN relaxation (168 atoms): 431 s on 16 vCPUs (AMD EPYC)."]}